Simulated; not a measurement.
{"formula": "Ba2FeReO6", "space_group": "I4/mmm", "property": "Bader charges", "method": {"name": "r²SCAN+U (U = 2.5 eV on Fe), with Bader's analysis of the density", "program": "our DFT code", "known_error": "In our tests on over 100 crystals, our DFT code's and VASP's mean charges of an element differed by 0.01 e in the median, and by about 0.3 e at most, in perchlorates, where our DFT code's match a calculation with all the electrons."}, "notes": ["A Bader charge is not an oxidation state: in a salt it's usually smaller, and in an alloy it also counts how the atoms share the space.", "Our own script averages the atoms' charges, and gives any maximum of the density on a bond between two like atoms of a non-metal or metalloid to those atoms.", "Electrons between the atoms, as in an electride, count as an atom's unless the density has a maximum there.", "The values leave out spin–orbit coupling.", "The remaining notes are on the crystal's structure and ground state.", "A non-collinear magnetic order, of which none was calculated, may be lower.", "The magnetic orders were compared without spin–orbit coupling, which is strong on Re, and can change which is lowest.", "r²SCAN+U can choose the wrong magnetic order, or give one to a crystal that really has none.", "With a U, an order of the d orbitals can distort a crystal far more than it really does."], "caution": "The crystal's structure or ground state is in some doubt; see the notes after the results.", "values": {"mean_charges_e": {"Ba": 1.6, "Fe": 1.52, "Re": 2.78, "O": -1.25}, "mean_basin_volumes_Å3": {"Ba": 21.1, "Fe": 9.2, "Re": 9.2, "O": 12.2}}, "structure": {"cell": {"a": 5.789, "c": 8}, "sites": [["Ba", "4d", 0, 0.5, 0.25], ["Fe", "2a", 0, 0, 0], ["Re", "2b", 0, 0, 0.5], ["O", "4e", 0, 0, 0.2563], ["O", "8h", 0.2664, 0.2664, 0]], "relaxed_in": "r²SCAN+U (U = 2.5 eV on Fe)", "starting_structure": "a calculated one from the Materials Project"}, "ground_state": {"method": "r²SCAN+U", "program": "our DFT code", "energy_above_hull_meV_per_atom": 0, "magnetic_order": "ferrimagnetic"}, "notes_on_the_results": {"notes": ["The remaining notes are on the crystal's structure and ground state.", "The crystal's relaxation began in space group Fm-3m with 10 atoms in the primitive cell, and didn't keep that symmetry.", "The crystal comes out as a metal with its U, which suits insulators: a U favours moments, and an order of charges or orbitals that would open a gap can be missed.", "Spin–orbit coupling takes the ground state's density of states at the Fermi level from 0.28 to 0.20 per eV per atom."]}, "run_times": {"this_property": ["Our DFT code, r²SCAN+U single point with Bader charges (10 atoms, 720 k-points, spin-polarised): 25 s on 16 vCPUs (AMD EPYC)."]}}